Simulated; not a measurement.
{"formula": "Zn2Fe2OTe3", "space_group": "P-4m2", "property": "infrared spectrum", "method": {"name": "r²SCAN, from the harmonic vibrations at Γ and the Born charges, with those charges from Berry phases, and with the electronic permittivity in PBEsol+U (U = 3.5 eV on Fe)", "program": "dft", "known_error": "In our tests of r²SCAN on 200 measured infrared and Raman lines of 41 crystals, half of the frequencies were within 1.6% and nine in ten within 7%, soft ones worst, but no intensity was compared with a measurement; none of those tests was on a magnet."}, "notes": ["By symmetry, the optical modes are 3A1, seen in Raman spectra alone; and 4B2 + 7E, seen in both Raman and infrared spectra.", "Only a few kinds of bond are examined in naming a mode's motion, so it may also stretch others.", "The magnetic order has less symmetry than the atoms, and the modes are averaged over its domains, so any splitting that it causes is left out.", "The lines are at their harmonic, transverse frequencies. Stability away from Γ wasn't calculated. Intensities are areas, averaged over directions and for a mole of the formula as it's written. A relative one has the largest as 100, and is null where symmetry forbids the line. Brackets give the direction of the field that is absorbed. Only the main shares of the kinetic energy are given.", "The values leave out spin–orbit coupling.", "The remaining notes are on the crystal's structure and ground state.", "r²SCAN can choose the wrong magnetic order, or give one to a crystal that really has none."], "caution": "Some of these results are doubtful; see the notes after them.", "structure": {"cell": {"a": 3.979, "c": 11.568}, "sites": [["Zn", "2g", 0, 0.5, 0.064], ["Fe", "2g", 0, 0.5, 0.6454], ["O", "1a", 0, 0, 0], ["Te", "1d", 0, 0, 0.5], ["Te", "2f", 0.5, 0.5, 0.21]], "relaxed_in": "r²SCAN", "starting_structure": "a calculated one, made by putting other elements into a structure from the Materials Project or the Crystallography Open Database and relaxing it with the learned potential PET-OMat"}, "values": {"infrared_active_lines": 11, "strongest_line_cm-1": 260, "its_intensity_km_per_mol": 1310, "total_intensity_km_per_mol": 2869, "highest_polar_longitudinal_frequency_cm-1": 349, "lines": [{"frequency_cm-1": 32, "symmetry": "E (⊥ c)", "relative_intensity": 2, "raman_active": true, "kinetic_energy": "Te 49%, Zn 38%"}, {"frequency_cm-1": 43, "symmetry": "E (⊥ c)", "relative_intensity": 0, "raman_active": true, "kinetic_energy": "Te 67%, Fe 31%"}, {"frequency_cm-1": 73, "symmetry": "E (⊥ c)", "relative_intensity": 4, "raman_active": true, "kinetic_energy": "Zn 67%, Te 31%"}, {"frequency_cm-1": 90, "symmetry": "A1", "relative_intensity": null, "raman_active": true, "kinetic_energy": "Te 64%, Zn 27%"}, {"frequency_cm-1": 111, "symmetry": "B2 (∥ c)", "relative_intensity": 0, "raman_active": true, "kinetic_energy": "Te 61%, Zn 28%"}, {"frequency_cm-1": 170, "symmetry": "B2 (∥ c)", "relative_intensity": 10, "raman_active": true, "kinetic_energy": "Te 54%, Zn 43%"}, {"frequency_cm-1": 176, "symmetry": "A1", "relative_intensity": null, "raman_active": true, "kinetic_energy": "Zn 72%, Te 19%"}, {"frequency_cm-1": 186, "symmetry": "E (⊥ c)", "relative_intensity": 0, "raman_active": true, "kinetic_energy": "Zn 65%, Te 31%"}, {"frequency_cm-1": 194, "symmetry": "E (⊥ c)", "relative_intensity": 5, "raman_active": true, "kinetic_energy": "Fe 67%, Te 30%"}, {"frequency_cm-1": 199, "symmetry": "E (⊥ c)", "relative_intensity": 38, "raman_active": true, "kinetic_energy": "Fe 66%, Te 30%"}, {"frequency_cm-1": 235, "symmetry": "A1", "relative_intensity": null, "raman_active": true, "kinetic_energy": "Fe 81%, Te 18%"}, {"frequency_cm-1": 235, "symmetry": "B2 (∥ c)", "relative_intensity": 12, "raman_active": true, "kinetic_energy": "Fe 73%, Te 25%"}, {"frequency_cm-1": 260, "symmetry": "E (⊥ c)", "relative_intensity": 100, "raman_active": true, "kinetic_energy": "O 92%", "motion": "stretches Zn–O"}, {"frequency_cm-1": 324, "symmetry": "B2 (∥ c)", "relative_intensity": 45, "raman_active": true, "kinetic_energy": "O 90%"}]}, "ground_state": {"method": "r²SCAN", "program": "dft", "energy_above_hull_meV_per_atom": 330, "magnetic_order": "antiferromagnetic"}, "notes_on_the_results": {"notes": ["HSE06 gave no electronic permittivity. The response to a field didn't converge with the k-points of our usual mesh, and no finer one was run. So PBEsol stood in for HSE06, with a U of 3.5 eV on Fe. In our tests PBEsol+U's value was 8 to 34% above HSE06's in seven magnets, and 81% in one with a narrow gap, so it doesn't compare well with another crystal's in HSE06.", "The Born charges, as means over directions and each element's atoms, are 2.55 for Zn, 1.63 for Fe, −3.11 for O and −1.75 for Te. A line's dipole needn't follow from the mean Born charges, since their principal values run from 1.10 to 1.97 for Fe and from −2.18 to −1.03 for Te.", "The remaining notes are on the crystal's structure and ground state.", "Without a U, the gap in r²SCAN of a compound with moments on an open d shell can be several times too narrow."]}, "run_times": {"this_property": ["r²SCAN finite-difference Γ-point phonons with their ground state (16 atoms, 100 k-points, spin-polarised): 16 min on 16 vCPUs (Intel Xeon).", "r²SCAN single point with Berry-phase polarisation, 14 runs (16 atoms, 196 k-points, spin-polarised): 60 s to 5.5 min each on 16 vCPUs, summing to 46 min.", "HSE06 single point (16 atoms, 24 k-points, spin-polarised): 68 s on 16 vCPUs (Intel Xeon).", "HSE06 DFPT permittivity and Born charges with their ground state (16 atoms, 24 k-points, spin-polarised): 77 min on 32 vCPUs (Intel Xeon).", "PBEsol+U single point, 5 runs (16 atoms, spin-polarised): from 14 s (18 k-points, light settings) to 54 s (100 k-points) on 4 vCPUs, summing to 2.3 min.", "PBEsol+U search for the lowest filling of the orbitals, 2 runs (16 atoms, 8 k-points, spin-polarised, light settings): 21 to 58 s each on 4 vCPUs.", "PBEsol+U single point with band energies, 2 runs (16 atoms, 100 k-points, spin-polarised): 31 s (bands at 20 k-points) and 57 s (bands at 95 k-points) on 16 vCPUs (Intel Xeon).", "PBEsol+U single point with band energies, 4 runs (16 atoms, 100 k-points, bands at 7 k-points, spin-polarised): 31 to 56 s each on 4 vCPUs (Intel Xeon), summing to 2.7 min.", "PBEsol+U DFPT permittivity and Born charges with their ground state (16 atoms, 64 k-points, further k-points of its own for the field's response, spin-polarised): 4.2 min on 16 vCPUs (AMD EPYC).", "Together these used 60 vCPU-hours."]}}